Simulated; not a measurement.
{"material": "amorphous Sc₀.₈Zr₀.₂O₁.₆ on 4H-SiC", "family": "amorphous insulators on GaN and silicon carbide", "design": {"channel": "4H-SiC", "host": "Sc", "guest": "Zr", "share": 0.2, "nitrogen": 0}, "what": "one periodic stack of amorphous Sc₀.₈Zr₀.₂O₁.₆ and 4H-SiC(0001), with two interfaces", "formula": "Sc32Zr8C120H24O76Si120", "method": "Quenched from the melt with the learned potential PET-MAD, and partly relaxed in r²SCAN with the channel's inner planes held. The barriers use this stack's line-up, HSE06 edges for the channel, and dielectric-dependent PBE0 edges for the vibrating glass. The channel is two mirrored halves, whose backs are capped with hydrogen and face each other across a gap.", "check_against_measurements": {"summary": "Barriers for holes were compared with 18 photoemission values from three groups, mostly of simple oxides on GaN. A change of insulator within one group's values was 0.63 eV off, against 1.03 eV for predicting no change, but among the metal oxides alone it was hardly better than predicting no change. Barriers for electrons failed the same check (1.6 eV off, no better than no change), and oxynitrides, the interface's own dipole and the other properties are unchecked.", "properties": {"barrier for holes": {"bar": "missed, with an error in a change of 0.63 eV, where 0.5 was allowed and predicting no change gives 1.03", "least_change_taken_as_resolved": "0.65 eV"}}, "failed": {"barrier for electrons": "an error in a change of 1.63 eV, against a bar of 0.50 and 1.60 for predicting no change"}}, "known_limit": "Against 12 measured cases on GaN and SiC, ten of this method's conduction edges were within about 0.8 eV, as often high as low. MgO's was about 3 eV too low, and that of an oxide of Al and Ti 1.5 eV too high. So a change in the barrier for electrons between insulators was no better than predicting none.", "caveats": ["By our own rule, a cell is partly crystallised if its cations' strongest Bragg peak is over half a perfect crystal's. Glassy ones have 0.15 to 0.4 of it, and some lie between.", "The hybrid's gaps of these glasses can miss those of real films by about 2 eV either way. Silica's is 9.9 eV against a measured 8.9 (Afanas'ev and Stesmans, 2000), and MgO's barriers on GaN are 2.3 eV for holes and 0.1 for electrons, against a measured 1.2 and 2.8 (Supardan and colleagues, 2019)."], "quench_ps": 13.8, "partly_crystallised": false, "strongest_bragg_peak_of_the_cations": 0.29, "barriers_ev": {"electrons": 0.197, "holes": 2.414}, "r2scan_gap_at_one_k_point_ev": 2.671, "largest_force_left_ev_angstrom": 0.072, "structure_from_learned_potential": {"lattice_angstrom": [[9.228, 5.328, 0.0], [-9.228, 5.328, 0.0], [0.0, 0.0, 46.586]], "sites_fractional": [["Si", 0.9986, 0.5011, 0.5884], ["Si", 0.1652, 0.8365, 0.5874], ["Si", 0.0001, 0.0008, 0.5887], ["Si", 0.1668, 0.334, 0.5893], ["Si", 0.331, 0.6682, 0.5877], ["Si", 0.3351, 0.1686, 0.5897], ["Si", 0.5003, 0.5028, 0.5883], ["Si", 0.6651, 0.8332, 0.5885], ["Si", 0.4997, 0.0012, 0.5886], ["Si", 0.6675, 0.3355, 0.5884], ["Si", 0.8319, 0.6668, 0.5888], ["Si", 0.834, 0.1687, 0.5886], ["C", 0.1648, 0.6683, 0.5746], ["C", 0.3338, 0.0028, 0.5751], ["C", 0.1678, 0.167, 0.5756], ["C", 0.3328, 0.5011, 0.5752], ["C", 0.4995, 0.834, 0.5748], ["C", 0.4999, 0.335, 0.5755], ["C", 0.6659, 0.6678, 0.5748], ["C", 0.833, 0.001, 0.5753], ["C", 0.6675, 0.1687, 0.5751], ["C", 0.8328, 0.5011, 0.5748], ["C", 0.998, 0.8344, 0.5747], ["C", 0.0003, 0.3347, 0.5752], ["Si", 0.1661, 0.6668, 0.5342], ["Si", 0.3334, 0.0008, 0.5344], ["Si", 0.167, 0.1665, 0.5347], ["Si", 0.3332, 0.5, 0.5345], ["Si", 0.5, 0.8334, 0.5343], ["Si", 0.4997, 0.3334, 0.5346], ["Si", 0.6664, 0.6669, 0.5343], ["Si", 0.8333, 0.0001, 0.5345], ["Si", 0.667, 0.1671, 0.5344], ["Si", 0.8332, 0.5001, 0.5343], ["Si", 0.9994, 0.8336, 0.5343], ["Si", 1.0, 0.3334, 0.5345], ["C", 0.1667, 0.5, 0.5208], ["C", 0.3333, 0.8333, 0.5208], ["C", 0.1667, 1.0, 0.5208], ["C", 0.3333, 0.3333, 0.5208], ["C", 0.5, 0.6667, 0.5208], ["C", 0.5, 0.1667, 0.5208], ["C", 0.6667, 0.5, 0.5208], ["C", 0.8333, 0.8333, 0.5208], ["C", 0.6667, 1.0, 0.5208], ["C", 0.8333, 0.3333, 0.5208], ["C", 0.0, 0.6667, 0.5208], ["C", 0.0, 0.1667, 0.5208], ["Si", 0.1667, 0.5, 0.4802], ["Si", 0.3333, 0.8333, 0.4802], ["Si", 0.1667, 1.0, 0.4802], ["Si", 0.3333, 0.3333, 0.4802], ["Si", 0.5, 0.6667, 0.4802], ["Si", 0.5, 0.1667, 0.4802], ["Si", 0.6667, 0.5, 0.4802], ["Si", 0.8333, 0.8333, 0.4802], ["Si", 0.6667, 1.0, 0.4802], ["Si", 0.8333, 0.3333, 0.4802], ["Si", 0.0, 0.6667, 0.4802], ["Si", 0.0, 0.1667, 0.4802], ["C", 0.1667, 0.6667, 0.4666], ["C", 0.3333, 0.0, 0.4666], ["C", 0.1667, 0.1667, 0.4666], ["C", 0.3333, 0.5, 0.4666], ["C", 0.5, 0.8333, 0.4666], ["C", 0.5, 0.3333, 0.4666], ["C", 0.6667, 0.6667, 0.4666], ["C", 0.8333, 0.0, 0.4666], ["C", 0.6667, 0.1667, 0.4666], ["C", 0.8333, 0.5, 0.4666], ["C", 0.0, 0.8333, 0.4666], ["C", 0.0, 0.3333, 0.4666], ["Si", 0.1667, 0.6667, 0.4261], ["Si", 0.3333, 0.0, 0.4261], ["Si", 0.1667, 0.1667, 0.4261], ["Si", 0.3333, 0.5, 0.4261], ["Si", 0.5, 0.8333, 0.4261], ["Si", 0.5, 0.3333, 0.4261], ["Si", 0.6667, 0.6667, 0.4261], ["Si", 0.8333, 0.0, 0.4261], ["Si", 0.6667, 0.1667, 0.4261], ["Si", 0.8333, 0.5, 0.4261], ["Si", 0.0, 0.8333, 0.4261], ["Si", 0.0, 0.3333, 0.4261], ["C", 1.0, 0.5, 0.4127], ["C", 0.1667, 0.8333, 0.4127], ["C", 0.0, 0.0, 0.4127], ["C", 0.1667, 0.3333, 0.4127], ["C", 0.3333, 0.6667, 0.4127], ["C", 0.3333, 0.1667, 0.4127], ["C", 0.5, 0.5, 0.4127], ["C", 0.6667, 0.8333, 0.4127], ["C", 0.5, 1.0, 0.4127], ["C", 0.6667, 0.3333, 0.4127], ["C", 0.8333, 0.6667, 0.4127], ["C", 0.8333, 0.1667, 0.4127], ["Si", 1.0, 0.5, 0.3721], ["Si", 0.1667, 0.8333, 0.3721], ["Si", 0.0, 0.0, 0.3721], ["Si", 0.1667, 0.3333, 0.3721], ["Si", 0.3333, 0.6667, 0.3721], ["Si", 0.3333, 0.1667, 0.3721], ["Si", 0.5, 0.5, 0.3721], ["Si", 0.6667, 0.8333, 0.3721], ["Si", 0.5, 1.0, 0.3721], ["Si", 0.6667, 0.3333, 0.3721], ["Si", 0.8333, 0.6667, 0.3721], ["Si", 0.8333, 0.1667, 0.3721], ["C", 0.1667, 0.6667, 0.3585], ["C", 0.3333, 0.0, 0.3585], ["C", 0.1667, 0.1667, 0.3585], ["C", 0.3333, 0.5, 0.3585], ["C", 0.5, 0.8333, 0.3585], ["C", 0.5, 0.3333, 0.3585], ["C", 0.6667, 0.6667, 0.3585], ["C", 0.8333, 0.0, 0.3585], ["C", 0.6667, 0.1667, 0.3585], ["C", 0.8333, 0.5, 0.3585], ["C", 0.0, 0.8333, 0.3585], ["C", 0.0, 0.3333, 0.3585], ["H", 0.1667, 0.6667, 0.3356], ["H", 0.3333, 0.0, 0.3356], ["H", 0.1667, 0.1667, 0.3356], ["H", 0.3333, 0.5, 0.3356], ["H", 0.5, 0.8333, 0.3356], ["H", 0.5, 0.3333, 0.3356], ["H", 0.6667, 0.6667, 0.3356], ["H", 0.8333, 0.0, 0.3356], ["H", 0.6667, 0.1667, 0.3356], ["H", 0.8333, 0.5, 0.3356], ["H", 0.0, 0.8333, 0.3356], ["H", 0.0, 0.3333, 0.3356], ["Si", 0.0003, 0.506, 0.0002], ["Si", 0.1687, 0.8399, 0.0004], ["Si", 0.9998, 0.0036, 0.999], ["Si", 0.1625, 0.3357, 0.0004], ["Si", 0.3304, 0.67, 0.9983], ["Si", 0.3339, 0.1702, 0.0015], ["Si", 0.4911, 0.4983, 0.0003], ["Si", 0.6675, 0.8393, 0.9979], ["Si", 0.5018, 0.0032, 0.9993], ["Si", 0.6642, 0.3357, 0.0003], ["Si", 0.8298, 0.6703, 0.9991], ["Si", 0.8334, 0.1716, 0.0004], ["C", 0.1665, 0.6714, 0.0135], ["C", 0.3356, 0.0039, 0.0138], ["C", 0.1653, 0.1693, 0.0134], ["C", 0.3288, 0.5029, 0.0132], ["C", 0.4997, 0.8351, 0.0121], ["C", 0.4987, 0.3365, 0.0145], ["C", 0.6622, 0.6685, 0.0122], ["C", 0.8333, 0.0036, 0.013], ["C", 0.6661, 0.1694, 0.0135], ["C", 0.8324, 0.5044, 0.0129], ["C", 0.9983, 0.8357, 0.0127], ["C", 0.9984, 0.3378, 0.0137], ["Si", 0.1668, 0.6675, 0.0539], ["Si", 0.3341, 0.0005, 0.0542], ["Si", 0.1661, 0.1669, 0.054], ["Si", 0.3326, 0.5008, 0.0539], ["Si", 0.5001, 0.8334, 0.0533], ["Si", 0.4999, 0.334, 0.0544], ["Si", 0.6658, 0.6672, 0.0534], ["Si", 0.8332, 0.0003, 0.0536], ["Si", 0.6664, 0.1668, 0.054], ["Si", 0.8333, 0.5011, 0.0538], ["Si", 0.9994, 0.8334, 0.0537], ["Si", 0.9998, 0.3341, 0.0541], ["C", 0.1667, 0.5, 0.0674], ["C", 0.3333, 0.8333, 0.0674], ["C", 0.1667, 1.0, 0.0674], ["C", 0.3333, 0.3333, 0.0674], ["C", 0.5, 0.6667, 0.0674], ["C", 0.5, 0.1667, 0.0674], ["C", 0.6667, 0.5, 0.0674], ["C", 0.8333, 0.8333, 0.0674], ["C", 0.6667, 1.0, 0.0674], ["C", 0.8333, 0.3333, 0.0674], ["C", 0.0, 0.6667, 0.0674], ["C", 0.0, 0.1667, 0.0674], ["Si", 0.1667, 0.5, 0.1081], ["Si", 0.3333, 0.8333, 0.1081], ["Si", 0.1667, 1.0, 0.1081], ["Si", 0.3333, 0.3333, 0.1081], ["Si", 0.5, 0.6667, 0.1081], ["Si", 0.5, 0.1667, 0.1081], ["Si", 0.6667, 0.5, 0.1081], ["Si", 0.8333, 0.8333, 0.1081], ["Si", 0.6667, 1.0, 0.1081], ["Si", 0.8333, 0.3333, 0.1081], ["Si", 0.0, 0.6667, 0.1081], ["Si", 0.0, 0.1667, 0.1081], ["C", 0.1667, 0.6667, 0.1216], ["C", 0.3333, 0.0, 0.1216], ["C", 0.1667, 0.1667, 0.1216], ["C", 0.3333, 0.5, 0.1216], ["C", 0.5, 0.8333, 0.1216], ["C", 0.5, 0.3333, 0.1216], ["C", 0.6667, 0.6667, 0.1216], ["C", 0.8333, 0.0, 0.1216], ["C", 0.6667, 0.1667, 0.1216], ["C", 0.8333, 0.5, 0.1216], ["C", 0.0, 0.8333, 0.1216], ["C", 0.0, 0.3333, 0.1216], ["Si", 0.1667, 0.6667, 0.1622], ["Si", 0.3333, 0.0, 0.1622], ["Si", 0.1667, 0.1667, 0.1622], ["Si", 0.3333, 0.5, 0.1622], ["Si", 0.5, 0.8333, 0.1622], ["Si", 0.5, 0.3333, 0.1622], ["Si", 0.6667, 0.6667, 0.1622], ["Si", 0.8333, 0.0, 0.1622], ["Si", 0.6667, 0.1667, 0.1622], ["Si", 0.8333, 0.5, 0.1622], ["Si", 0.0, 0.8333, 0.1622], ["Si", 0.0, 0.3333, 0.1622], ["C", 1.0, 0.5, 0.1755], ["C", 0.1667, 0.8333, 0.1755], ["C", 0.0, 0.0, 0.1755], ["C", 0.1667, 0.3333, 0.1755], ["C", 0.3333, 0.6667, 0.1755], ["C", 0.3333, 0.1667, 0.1755], ["C", 0.5, 0.5, 0.1755], ["C", 0.6667, 0.8333, 0.1755], ["C", 0.5, 1.0, 0.1755], ["C", 0.6667, 0.3333, 0.1755], ["C", 0.8333, 0.6667, 0.1755], ["C", 0.8333, 0.1667, 0.1755], ["Si", 1.0, 0.5, 0.2162], ["Si", 0.1667, 0.8333, 0.2162], ["Si", 0.0, 0.0, 0.2162], ["Si", 0.1667, 0.3333, 0.2162], ["Si", 0.3333, 0.6667, 0.2162], ["Si", 0.3333, 0.1667, 0.2162], ["Si", 0.5, 0.5, 0.2162], ["Si", 0.6667, 0.8333, 0.2162], ["Si", 0.5, 1.0, 0.2162], ["Si", 0.6667, 0.3333, 0.2162], ["Si", 0.8333, 0.6667, 0.2162], ["Si", 0.8333, 0.1667, 0.2162], ["C", 0.1667, 0.6667, 0.2297], ["C", 0.3333, 0.0, 0.2297], ["C", 0.1667, 0.1667, 0.2297], ["C", 0.3333, 0.5, 0.2297], ["C", 0.5, 0.8333, 0.2297], ["C", 0.5, 0.3333, 0.2297], ["C", 0.6667, 0.6667, 0.2297], ["C", 0.8333, 0.0, 0.2297], ["C", 0.6667, 0.1667, 0.2297], ["C", 0.8333, 0.5, 0.2297], ["C", 0.0, 0.8333, 0.2297], ["C", 0.0, 0.3333, 0.2297], ["H", 0.1667, 0.6667, 0.2527], ["H", 0.3333, 0.0, 0.2527], ["H", 0.1667, 0.1667, 0.2527], ["H", 0.3333, 0.5, 0.2527], ["H", 0.5, 0.8333, 0.2527], ["H", 0.5, 0.3333, 0.2527], ["H", 0.6667, 0.6667, 0.2527], ["H", 0.8333, 0.0, 0.2527], ["H", 0.6667, 0.1667, 0.2527], ["H", 0.8333, 0.5, 0.2527], ["H", 0.0, 0.8333, 0.2527], ["H", 0.0, 0.3333, 0.2527], ["Sc", 0.6513, 0.0034, 0.6484], ["Zr", 0.0912, 0.4769, 0.7031], ["Zr", 0.7907, 0.2906, 0.829], ["O", 0.9925, 0.8404, 0.6742], ["Sc", 0.4545, 0.0374, 0.7616], ["O", 0.4037, 0.4333, 0.6754], ["Zr", 0.1469, 0.9437, 0.8855], ["Sc", 0.9444, 0.1431, 0.8868], ["Sc", 0.155, 0.6794, 0.6481], ["O", 0.0959, 0.172, 0.7933], ["O", 0.8485, 0.2337, 0.9105], ["O", 0.2586, 0.4233, 0.8514], ["O", 0.162, 0.3254, 0.624], ["O", 0.9905, 0.3215, 0.6736], ["O", 0.2552, 0.1177, 0.9129], ["O", 0.2209, 0.4098, 0.7234], ["Sc", 0.8315, 0.8203, 0.6488], ["O", 0.9698, 0.7857, 0.7284], ["O", 0.4017, 0.1779, 0.79], ["O", 0.6854, 0.858, 0.9626], ["O", 0.0101, 0.5131, 0.9648], ["O", 0.8268, 0.6701, 0.6235], ["O", 0.3455, 0.1729, 0.6258], ["O", 0.4116, 0.1889, 0.6844], ["Zr", 0.6574, 0.8362, 0.7074], ["O", 0.2627, 0.8656, 0.6739], ["Sc", 0.2839, 0.2824, 0.8769], ["O", 0.7852, 0.5362, 0.7443], ["Sc", 0.125, 0.7804, 0.752], ["O", 0.2717, 0.9891, 0.7434], ["O", 0.9645, 0.2861, 0.8526], ["O", 0.6865, 0.4127, 0.6801], ["O", 0.1547, 0.3317, 0.9649], ["Sc", 0.4284, 0.6177, 0.6532], ["Sc", 0.4087, 0.5418, 0.7543], ["O", 0.4271, 0.3634, 0.7407], ["Sc", 0.1757, 0.6946, 0.9406], ["O", 0.1413, 0.3196, 0.9062], ["Sc", 0.8357, 0.3654, 0.6546], ["O", 0.2531, 0.8625, 0.9109], ["O", 0.8133, 0.6726, 0.9633], ["Sc", 0.4036, 0.0758, 0.8269], ["O", 0.8354, 0.1678, 0.6245], ["Sc", 0.0149, 0.181, 0.6502], ["O", 0.3209, 0.6659, 0.6229], ["O", 0.9504, 0.3496, 0.736], ["O", 0.7622, 0.3984, 0.8614], ["Sc", 0.2018, 0.9918, 0.6554], ["O", 0.998, 0.9987, 0.9639], ["O", 0.1809, 0.6702, 0.7267], ["Sc", 0.0791, 0.284, 0.7571], ["Sc", 0.5876, 0.195, 0.7051], ["Sc", 0.9866, 0.9676, 0.7072], ["O", 0.119, 0.1331, 0.7365], ["Sc", 0.3575, 0.8041, 0.7023], ["O", 0.6226, 0.2428, 0.749], ["Sc", 0.1235, 0.4727, 0.8724], ["O", 0.9981, 0.0001, 0.6246], ["O", 0.7327, 0.3948, 0.7994], ["O", 0.8392, 0.1845, 0.965], ["O", 0.0924, 0.0963, 0.8692], ["O", 0.0624, 0.5395, 0.9086], ["Sc", 0.8436, 0.6215, 0.6983], ["O", 0.6681, 0.3411, 0.624], ["Sc", 0.6457, 0.4897, 0.9443], ["Sc", 0.1241, 0.3349, 0.8163], ["O", 0.1627, 0.8409, 0.6225], ["Sc", 0.6935, 0.0641, 0.9339], ["O", 0.0371, 0.6134, 0.7821], ["Zr", 0.8753, 0.4304, 0.7666], ["O", 0.2358, 0.4516, 0.7811], ["O", 0.2596, 0.6063, 0.6762], ["O", 0.4698, 0.4759, 0.965], ["Sc", 0.8497, 0.8605, 0.9386], ["O", 0.4651, 0.3824, 0.9094], ["O", 0.8018, 0.9718, 0.9103], ["O", 0.3355, 0.172, 0.9663], ["O", 0.9755, 0.5587, 0.6794], ["O", 0.2122, 0.9226, 0.8461], ["O", 0.0647, 0.603, 0.8503], ["O", 0.808, 0.8944, 0.7382], ["O", 0.136, 0.1286, 0.6787], ["Zr", 0.2968, 0.2785, 0.7062], ["O", 0.5004, 0.504, 0.6241], ["Sc", 0.5736, 0.384, 0.7703], ["O", 0.659, 0.342, 0.9656], ["Sc", 0.3609, 0.0313, 0.9384], ["O", 0.4246, 0.2247, 0.8588], ["O", 0.3161, 0.8918, 0.7951], ["Sc", 0.9181, 0.5805, 0.8855], ["O", 0.549, 0.1268, 0.9123], ["O", 0.1843, 0.8538, 0.9653], ["O", 0.5065, 0.0023, 0.6231], ["O", 0.0276, 0.8543, 0.7852], ["O", 0.6042, 0.5961, 0.7735], ["Sc", 0.1278, 0.7581, 0.8161], ["Sc", 0.1814, 0.067, 0.7744], ["O", 0.3178, 0.6704, 0.9633], ["Zr", 0.513, 0.3494, 0.652], ["O", 0.5238, 0.8228, 0.6734], ["Sc", 0.2951, 0.2994, 0.94], ["O", 0.4736, 0.7103, 0.7282], ["O", 0.6916, 0.1691, 0.6739], ["O", 0.7463, 0.4798, 0.9103], ["O", 0.6655, 0.8331, 0.6242], ["O", 0.9345, 0.3109, 0.795], ["O", 0.5169, 0.9884, 0.7224], ["O", 0.7032, 0.6967, 0.6865], ["O", 0.6058, 0.1133, 0.8314], ["Sc", 0.0018, 0.3524, 0.9385], ["O", 0.9545, 0.7822, 0.8981], ["Sc", 0.8197, 0.7386, 0.762], ["Zr", 0.5872, 0.2976, 0.8892], ["O", 0.8313, 0.9861, 0.6777], ["O", 0.5107, 0.0098, 0.964], ["O", 0.9953, 0.5043, 0.6236]]}, "structure_after_r2scan": {"lattice_angstrom": [[9.228, 5.328, 0.0], [-9.228, 5.328, 0.0], [0.0, 0.0, 46.586]], "sites_fractional": [["Si", 0.9986, 0.4973, 0.5882], ["Si", 0.1654, 0.8326, 0.5875], ["Si", 1.0, 0.997, 0.5884], ["Si", 0.1669, 0.3306, 0.5893], ["Si", 0.3319, 0.6648, 0.5876], ["Si", 0.3348, 0.1646, 0.5895], ["Si", 0.5009, 0.499, 0.5882], ["Si", 0.6662, 0.83, 0.5881], ["Si", 0.4999, 0.9976, 0.5885], ["Si", 0.6681, 0.3318, 0.5881], ["Si", 0.8323, 0.6631, 0.5885], ["Si", 0.8342, 0.1651, 0.5884], ["C", 0.1654, 0.6651, 0.5748], ["C", 0.3338, 0.9992, 0.5751], ["C", 0.1678, 0.1642, 0.5757], ["C", 0.3333, 0.4979, 0.5753], ["C", 0.4998, 0.831, 0.5748], ["C", 0.5002, 0.3316, 0.5755], ["C", 0.6662, 0.6645, 0.5747], ["C", 0.8335, 0.9983, 0.5752], ["C", 0.6675, 0.1653, 0.575], ["C", 0.8331, 0.4979, 0.5747], ["C", 0.9986, 0.8312, 0.5747], ["C", 0.0005, 0.3315, 0.5752], ["Si", 0.1662, 0.6663, 0.5342], ["Si", 0.3334, 0.0001, 0.5345], ["Si", 0.167, 0.166, 0.5347], ["Si", 0.3332, 0.4994, 0.5345], ["Si", 0.5, 0.8328, 0.5343], ["Si", 0.4998, 0.3328, 0.5345], ["Si", 0.6664, 0.6662, 0.5343], ["Si", 0.8333, 0.9997, 0.5344], ["Si", 0.6671, 0.1665, 0.5344], ["Si", 0.8332, 0.4996, 0.5343], ["Si", 0.9995, 0.833, 0.5343], ["Si", 0.9999, 0.3328, 0.5345], ["C", 0.1667, 0.5, 0.5208], ["C", 0.3333, 0.8333, 0.5208], ["C", 0.1667, 1.0, 0.5208], ["C", 0.3333, 0.3333, 0.5208], ["C", 0.5, 0.6667, 0.5208], ["C", 0.5, 0.1667, 0.5208], ["C", 0.6667, 0.5, 0.5208], ["C", 0.8333, 0.8333, 0.5208], ["C", 0.6667, 1.0, 0.5208], ["C", 0.8333, 0.3333, 0.5208], ["C", 0.0, 0.6667, 0.5208], ["C", 0.0, 0.1667, 0.5208], ["Si", 0.1667, 0.5, 0.4802], ["Si", 0.3333, 0.8333, 0.4802], ["Si", 0.1667, 1.0, 0.4802], ["Si", 0.3333, 0.3333, 0.4802], ["Si", 0.5, 0.6667, 0.4802], ["Si", 0.5, 0.1667, 0.4802], ["Si", 0.6667, 0.5, 0.4802], ["Si", 0.8333, 0.8333, 0.4802], ["Si", 0.6667, 1.0, 0.4802], ["Si", 0.8333, 0.3333, 0.4802], ["Si", 0.0, 0.6667, 0.4802], ["Si", 0.0, 0.1667, 0.4802], ["C", 0.1667, 0.6667, 0.4666], ["C", 0.3333, 0.0, 0.4666], ["C", 0.1667, 0.1667, 0.4666], ["C", 0.3333, 0.5, 0.4666], ["C", 0.5, 0.8333, 0.4666], ["C", 0.5, 0.3333, 0.4666], ["C", 0.6667, 0.6667, 0.4666], ["C", 0.8333, 0.0, 0.4666], ["C", 0.6667, 0.1667, 0.4666], ["C", 0.8333, 0.5, 0.4666], ["C", 0.0, 0.8333, 0.4666], ["C", 0.0, 0.3333, 0.4666], ["Si", 0.1667, 0.6667, 0.4261], ["Si", 0.3333, 0.0, 0.4261], ["Si", 0.1667, 0.1667, 0.4261], ["Si", 0.3333, 0.5, 0.4261], ["Si", 0.5, 0.8333, 0.4261], ["Si", 0.5, 0.3333, 0.4261], ["Si", 0.6667, 0.6667, 0.4261], ["Si", 0.8333, 0.0, 0.4261], ["Si", 0.6667, 0.1667, 0.4261], ["Si", 0.8333, 0.5, 0.4261], ["Si", 0.0, 0.8333, 0.4261], ["Si", 0.0, 0.3333, 0.4261], ["C", 1.0, 0.5, 0.4127], ["C", 0.1667, 0.8333, 0.4127], ["C", 0.0, 0.0, 0.4127], ["C", 0.1667, 0.3333, 0.4127], ["C", 0.3333, 0.6667, 0.4127], ["C", 0.3333, 0.1667, 0.4127], ["C", 0.5, 0.5, 0.4127], ["C", 0.6667, 0.8333, 0.4127], ["C", 0.5, 1.0, 0.4127], ["C", 0.6667, 0.3333, 0.4127], ["C", 0.8333, 0.6667, 0.4127], ["C", 0.8333, 0.1667, 0.4127], ["Si", 1.0, 0.5, 0.3721], ["Si", 0.1667, 0.8333, 0.3721], ["Si", 0.0, 0.0, 0.3721], ["Si", 0.1667, 0.3333, 0.3721], ["Si", 0.3333, 0.6667, 0.3721], ["Si", 0.3333, 0.1667, 0.3721], ["Si", 0.5, 0.5, 0.3721], ["Si", 0.6667, 0.8333, 0.3721], ["Si", 0.5, 1.0, 0.3721], ["Si", 0.6667, 0.3333, 0.3721], ["Si", 0.8333, 0.6667, 0.3721], ["Si", 0.8333, 0.1667, 0.3721], ["C", 0.1667, 0.6667, 0.3585], ["C", 0.3333, 0.0, 0.3585], ["C", 0.1667, 0.1667, 0.3585], ["C", 0.3333, 0.5, 0.3585], ["C", 0.5, 0.8333, 0.3585], ["C", 0.5, 0.3333, 0.3585], ["C", 0.6667, 0.6667, 0.3585], ["C", 0.8333, 0.0, 0.3585], ["C", 0.6667, 0.1667, 0.3585], ["C", 0.8333, 0.5, 0.3585], ["C", 0.0, 0.8333, 0.3585], ["C", 0.0, 0.3333, 0.3585], ["H", 0.1667, 0.6667, 0.3356], ["H", 0.3333, 0.0, 0.3356], ["H", 0.1667, 0.1667, 0.3356], ["H", 0.3333, 0.5, 0.3356], ["H", 0.5, 0.8333, 0.3356], ["H", 0.5, 0.3333, 0.3356], ["H", 0.6667, 0.6667, 0.3356], ["H", 0.8333, 0.0, 0.3356], ["H", 0.6667, 0.1667, 0.3356], ["H", 0.8333, 0.5, 0.3356], ["H", 0.0, 0.8333, 0.3356], ["H", 0.0, 0.3333, 0.3356], ["Si", 0.001, 0.5036, 0.0001], ["Si", 0.169, 0.8372, 0.0003], ["Si", 0.0009, 0.0023, 0.9994], ["Si", 0.1643, 0.3339, 0.0004], ["Si", 0.332, 0.6682, 0.9984], ["Si", 0.3347, 0.1678, 0.0016], ["Si", 0.4926, 0.4962, 1.0], ["Si", 0.6681, 0.8377, 0.9984], ["Si", 0.503, 0.0013, 0.9996], ["Si", 0.6651, 0.3333, 0.0004], ["Si", 0.8304, 0.6679, 0.9992], ["Si", 0.8343, 0.1697, 0.0005], ["C", 0.1671, 0.6694, 0.0134], ["C", 0.3359, 0.0016, 0.0137], ["C", 0.1666, 0.1679, 0.0134], ["C", 0.3305, 0.5013, 0.0131], ["C", 0.5004, 0.8335, 0.0124], ["C", 0.4997, 0.3346, 0.0143], ["C", 0.6631, 0.6669, 0.0121], ["C", 0.8343, 0.0022, 0.0132], ["C", 0.6672, 0.1679, 0.0135], ["C", 0.8332, 0.5024, 0.0128], ["C", 0.999, 0.8339, 0.0126], ["C", 0.9998, 0.336, 0.0136], ["Si", 0.1668, 0.6671, 0.0539], ["Si", 0.3341, 0.0001, 0.0541], ["Si", 0.1663, 0.1667, 0.054], ["Si", 0.3329, 0.5004, 0.0538], ["Si", 0.5, 0.833, 0.0534], ["Si", 0.5, 0.3336, 0.0543], ["Si", 0.6657, 0.6666, 0.0534], ["Si", 0.8333, 0.0002, 0.0537], ["Si", 0.6666, 0.1666, 0.054], ["Si", 0.8335, 0.5007, 0.0537], ["Si", 0.9995, 0.8329, 0.0537], ["Si", 1.0, 0.3338, 0.0541], ["C", 0.1667, 0.5, 0.0674], ["C", 0.3333, 0.8333, 0.0674], ["C", 0.1667, 1.0, 0.0674], ["C", 0.3333, 0.3333, 0.0674], ["C", 0.5, 0.6667, 0.0674], ["C", 0.5, 0.1667, 0.0674], ["C", 0.6667, 0.5, 0.0674], ["C", 0.8333, 0.8333, 0.0674], ["C", 0.6667, 1.0, 0.0674], ["C", 0.8333, 0.3333, 0.0674], ["C", 0.0, 0.6667, 0.0674], ["C", 0.0, 0.1667, 0.0674], ["Si", 0.1667, 0.5, 0.1081], ["Si", 0.3333, 0.8333, 0.1081], ["Si", 0.1667, 1.0, 0.1081], ["Si", 0.3333, 0.3333, 0.1081], ["Si", 0.5, 0.6667, 0.1081], ["Si", 0.5, 0.1667, 0.1081], ["Si", 0.6667, 0.5, 0.1081], ["Si", 0.8333, 0.8333, 0.1081], ["Si", 0.6667, 1.0, 0.1081], ["Si", 0.8333, 0.3333, 0.1081], ["Si", 0.0, 0.6667, 0.1081], ["Si", 0.0, 0.1667, 0.1081], ["C", 0.1667, 0.6667, 0.1216], ["C", 0.3333, 0.0, 0.1216], ["C", 0.1667, 0.1667, 0.1216], ["C", 0.3333, 0.5, 0.1216], ["C", 0.5, 0.8333, 0.1216], ["C", 0.5, 0.3333, 0.1216], ["C", 0.6667, 0.6667, 0.1216], ["C", 0.8333, 0.0, 0.1216], ["C", 0.6667, 0.1667, 0.1216], ["C", 0.8333, 0.5, 0.1216], ["C", 0.0, 0.8333, 0.1216], ["C", 0.0, 0.3333, 0.1216], ["Si", 0.1667, 0.6667, 0.1622], ["Si", 0.3333, 0.0, 0.1622], ["Si", 0.1667, 0.1667, 0.1622], ["Si", 0.3333, 0.5, 0.1622], ["Si", 0.5, 0.8333, 0.1622], ["Si", 0.5, 0.3333, 0.1622], ["Si", 0.6667, 0.6667, 0.1622], ["Si", 0.8333, 0.0, 0.1622], ["Si", 0.6667, 0.1667, 0.1622], ["Si", 0.8333, 0.5, 0.1622], ["Si", 0.0, 0.8333, 0.1622], ["Si", 0.0, 0.3333, 0.1622], ["C", 1.0, 0.5, 0.1755], ["C", 0.1667, 0.8333, 0.1755], ["C", 0.0, 0.0, 0.1755], ["C", 0.1667, 0.3333, 0.1755], ["C", 0.3333, 0.6667, 0.1755], ["C", 0.3333, 0.1667, 0.1755], ["C", 0.5, 0.5, 0.1755], ["C", 0.6667, 0.8333, 0.1755], ["C", 0.5, 1.0, 0.1755], ["C", 0.6667, 0.3333, 0.1755], ["C", 0.8333, 0.6667, 0.1755], ["C", 0.8333, 0.1667, 0.1755], ["Si", 1.0, 0.5, 0.2162], ["Si", 0.1667, 0.8333, 0.2162], ["Si", 0.0, 0.0, 0.2162], ["Si", 0.1667, 0.3333, 0.2162], ["Si", 0.3333, 0.6667, 0.2162], ["Si", 0.3333, 0.1667, 0.2162], ["Si", 0.5, 0.5, 0.2162], ["Si", 0.6667, 0.8333, 0.2162], ["Si", 0.5, 1.0, 0.2162], ["Si", 0.6667, 0.3333, 0.2162], ["Si", 0.8333, 0.6667, 0.2162], ["Si", 0.8333, 0.1667, 0.2162], ["C", 0.1667, 0.6667, 0.2297], ["C", 0.3333, 0.0, 0.2297], ["C", 0.1667, 0.1667, 0.2297], ["C", 0.3333, 0.5, 0.2297], ["C", 0.5, 0.8333, 0.2297], ["C", 0.5, 0.3333, 0.2297], ["C", 0.6667, 0.6667, 0.2297], ["C", 0.8333, 0.0, 0.2297], ["C", 0.6667, 0.1667, 0.2297], ["C", 0.8333, 0.5, 0.2297], ["C", 0.0, 0.8333, 0.2297], ["C", 0.0, 0.3333, 0.2297], ["H", 0.1667, 0.6667, 0.2527], ["H", 0.3333, 0.0, 0.2527], ["H", 0.1667, 0.1667, 0.2527], ["H", 0.3333, 0.5, 0.2527], ["H", 0.5, 0.8333, 0.2527], ["H", 0.5, 0.3333, 0.2527], ["H", 0.6667, 0.6667, 0.2527], ["H", 0.8333, 0.0, 0.2527], ["H", 0.6667, 0.1667, 0.2527], ["H", 0.8333, 0.5, 0.2527], ["H", 0.0, 0.8333, 0.2527], ["H", 0.0, 0.3333, 0.2527], ["Sc", 0.6503, 0.9921, 0.6478], ["Zr", 0.0925, 0.4618, 0.7028], ["Zr", 0.7964, 0.2781, 0.8291], ["O", 0.9969, 0.8317, 0.6736], ["Sc", 0.4625, 0.0215, 0.762], ["O", 0.4062, 0.4213, 0.6756], ["Zr", 0.1523, 0.9328, 0.885], ["Sc", 0.9476, 0.1315, 0.8874], ["Sc", 0.1559, 0.6693, 0.6477], ["O", 0.0984, 0.1543, 0.7933], ["O", 0.8505, 0.2249, 0.9103], ["O", 0.2626, 0.4088, 0.8512], ["O", 0.1629, 0.3215, 0.6241], ["O", 0.9884, 0.3087, 0.6735], ["O", 0.2535, 0.1069, 0.913], ["O", 0.2232, 0.3946, 0.7233], ["Sc", 0.8334, 0.812, 0.6484], ["O", 0.9727, 0.7746, 0.7278], ["O", 0.4079, 0.1622, 0.79], ["O", 0.6859, 0.8561, 0.9631], ["O", 0.0111, 0.5086, 0.9646], ["O", 0.8276, 0.6631, 0.6232], ["O", 0.3454, 0.1666, 0.6256], ["O", 0.4142, 0.1756, 0.6839], ["Zr", 0.659, 0.827, 0.7073], ["O", 0.2658, 0.8539, 0.674], ["Sc", 0.2871, 0.268, 0.8773], ["O", 0.7947, 0.5252, 0.744], ["Sc", 0.1267, 0.7662, 0.7511], ["O", 0.2798, 0.9732, 0.7438], ["O", 0.9681, 0.2726, 0.8526], ["O", 0.6882, 0.4009, 0.68], ["O", 0.1575, 0.3284, 0.9648], ["Sc", 0.4255, 0.603, 0.6528], ["Sc", 0.4122, 0.5253, 0.7539], ["O", 0.4293, 0.3454, 0.7409], ["Sc", 0.1771, 0.687, 0.9408], ["O", 0.1431, 0.3078, 0.9061], ["Sc", 0.8368, 0.3548, 0.654], ["O", 0.2576, 0.8544, 0.9108], ["O", 0.8134, 0.6679, 0.9631], ["Sc", 0.4101, 0.0606, 0.8271], ["O", 0.8355, 0.1619, 0.6244], ["Sc", 0.017, 0.1719, 0.6496], ["O", 0.3227, 0.66, 0.623], ["O", 0.9544, 0.3339, 0.7362], ["O", 0.7649, 0.3849, 0.8611], ["Sc", 0.2071, 0.9826, 0.6553], ["O", 0.9997, 0.9984, 0.9642], ["O", 0.1836, 0.6559, 0.7263], ["Sc", 0.0821, 0.2675, 0.7572], ["Sc", 0.5903, 0.1816, 0.7049], ["Sc", 0.9863, 0.9554, 0.7065], ["O", 0.1243, 0.1172, 0.7365], ["Sc", 0.3598, 0.7895, 0.702], ["O", 0.6271, 0.2285, 0.7489], ["Sc", 0.1293, 0.4598, 0.8724], ["O", 0.9969, 0.9933, 0.6243], ["O", 0.7389, 0.3819, 0.7992], ["O", 0.8406, 0.1808, 0.9651], ["O", 0.0951, 0.0845, 0.8688], ["O", 0.0672, 0.5289, 0.9083], ["Sc", 0.8457, 0.6086, 0.6979], ["O", 0.6693, 0.3341, 0.6237], ["Sc", 0.6483, 0.4831, 0.9439], ["Sc", 0.127, 0.3173, 0.8165], ["O", 0.1631, 0.8331, 0.6227], ["Sc", 0.6943, 0.0568, 0.9345], ["O", 0.0467, 0.6001, 0.7815], ["Zr", 0.8817, 0.4176, 0.7666], ["O", 0.2405, 0.432, 0.7811], ["O", 0.2592, 0.592, 0.6759], ["O", 0.4732, 0.4718, 0.9645], ["Sc", 0.8488, 0.8569, 0.9405], ["O", 0.4676, 0.3703, 0.9093], ["O", 0.8032, 0.9631, 0.9108], ["O", 0.3358, 0.1666, 0.9663], ["O", 0.9785, 0.5468, 0.6794], ["O", 0.216, 0.9081, 0.8453], ["O", 0.0704, 0.5866, 0.8494], ["O", 0.81, 0.8818, 0.7383], ["O", 0.1377, 0.1182, 0.6785], ["Zr", 0.2999, 0.2646, 0.7059], ["O", 0.5014, 0.4961, 0.6241], ["Sc", 0.5767, 0.3671, 0.7705], ["O", 0.6606, 0.3377, 0.9656], ["Sc", 0.36, 0.023, 0.939], ["O", 0.4261, 0.2062, 0.8594], ["O", 0.3288, 0.878, 0.7956], ["Sc", 0.9219, 0.5671, 0.885], ["O", 0.5504, 0.1159, 0.9125], ["O", 0.1843, 0.8476, 0.9651], ["O", 0.5066, 0.9963, 0.6231], ["O", 0.035, 0.8399, 0.7848], ["O", 0.6091, 0.5797, 0.7728], ["Sc", 0.138, 0.7438, 0.8157], ["Sc", 0.1876, 0.0531, 0.7743], ["O", 0.321, 0.6676, 0.9634], ["Zr", 0.5139, 0.3384, 0.6513], ["O", 0.5253, 0.8086, 0.673], ["Sc", 0.2964, 0.2929, 0.9402], ["O", 0.4756, 0.6923, 0.7275], ["O", 0.6926, 0.1574, 0.6736], ["O", 0.7498, 0.4712, 0.9099], ["O", 0.6697, 0.8289, 0.6238], ["O", 0.9402, 0.2969, 0.7949], ["O", 0.5247, 0.9725, 0.7223], ["O", 0.7105, 0.6897, 0.6871], ["O", 0.6133, 0.0993, 0.8303], ["Sc", 0.0026, 0.3455, 0.9387], ["O", 0.9608, 0.7685, 0.8954], ["Sc", 0.8237, 0.7262, 0.7616], ["Zr", 0.5917, 0.2866, 0.8895], ["O", 0.8336, 0.9763, 0.6777], ["O", 0.5118, 0.0062, 0.9643], ["O", 0.9956, 0.4975, 0.6235]]}, "definitions": "The barrier for holes is the channel's valence edge less the insulator's, and that for electrons is the insulator's conduction edge less the channel's. By our own rule, the glass's valence edge passes over one filled level for every 20 anions, which in oxides usually puts it 0.2 to 0.7 eV under the highest, and with nitrogen can put it further. Its conduction edge passes over up to as many empty levels that are spread over fewer than ten atoms.", "run_times": ["r²SCAN and HSE06 on the channel's crystal (8 atoms): 8 s on 16 vCPUs (Intel Xeon).", "melt, quench and vibrations of the glass with PET-MAD, 6 runs (104 atoms): 4,457 to 4,699 s each on 4 vCPUs (AMD EPYC).", "r²SCAN relaxation of the glass in the DFT code, 6 runs (104 atoms): 127 to 470 s each on 16 vCPUs (AMD EPYC, Intel Xeon).", "levels of the glass in the DFT code, once with HSE06 and twice with dielectric-dependent PBE0, 6 runs (104 atoms): 220 to 714 s each on 16 vCPUs (AMD EPYC, Intel Xeon).", "melt and quench of the insulator on the channel with PET-MAD, 10 runs (284 atoms): 745 to 1,424 s each on 16 vCPUs (AMD EPYC, Intel Xeon).", "r²SCAN relaxation of the stack in the DFT code, 10 runs (380 atoms): 248 to 356 s each on 16 vCPUs (AMD EPYC, Intel Xeon)."]}